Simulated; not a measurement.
{"formula": "AlN", "space_group": "P6_3mc", "property": "a dopant's or impurity's charge states, levels and formation energy", "of": {"defect": "Pt on Al's site"}, "series": ["Guests on Al's site in AlN (P6_3mc)", "Pt on Al's site in different crystals"], "results": {"r²SCAN": {"method": {"name": "r²SCAN supercell at one k-point, searched from several starting structures in PBEsol, corrected for its size, and set against HSE06's band edges, with the energies of the states that are stable or nearly so from a larger supercell of 156 atoms", "program": "VASP 6.6.1 for the supercells and the alignment of the band edges, and our DFT code for the host's permittivities, gap in HSE06 and competing phases, with our own scripts for the search, the relaxations and the size correction", "known_error": "As it's run here, against 33 measured levels of 4d and 5d metals on a site (21 in Si or Ge), this method was 0.18 eV off on average, or 14% of the gap (35% at worst), and mostly too high, where guessing mid-gap is 26% off. Any that it didn't find in the gap (5) count as at its edge. That passed our mark. The tests of the method as it's run here weren't blind: the calculation, and our rules for which values count, were refined after results on those cases had been seen, though nothing was fitted to them. Formation energies were checked only for 8 interstitial 3d metals in Si, and were 0.43 eV (16%) from measured ones on average, and mostly too low.", "formation_energies": "They are VASP's, all lowered by 0.05 eV, which is our DFT code's difference from it on single points at a charge of 0, each with its own elements. That is because VASP's PAW files here are lighter."}, "values": {"host_band_gap_in_HSE06_eV": 5.6, "stable_charges": [3, 2, 1, 0, -1, -2, -3], "transition_levels": [{"charges": "+3/+2", "above_valence_band_eV": 0.15, "below_conduction_band_eV": 5.45}, {"charges": "+2/+1", "above_valence_band_eV": 0.85, "below_conduction_band_eV": 4.75}, {"charges": "+1/0", "above_valence_band_eV": 1.81, "below_conduction_band_eV": 3.79}, {"charges": "0/-1", "above_valence_band_eV": 3.02, "below_conduction_band_eV": 2.58}, {"charges": "-1/-2", "above_valence_band_eV": 3.72, "below_conduction_band_eV": 1.88}, {"charges": "-2/-3", "above_valence_band_eV": 4.35, "below_conduction_band_eV": 1.24}], "formation_energy_with_fermi_level_at_valence_band_top_eV": {"+3": 3.04, "+2": 3.19, "+1": 4.04, "0": 5.85, "-1": 8.87, "-2": 12.59, "-3": 16.94}, "formation_energy_with_fermi_level_in_mid_gap_eV": 5.85, "growth_for_these_energies": {"favours_the_defect": "most", "chemical_potentials_from_elements_at_0_K_eV": {"Pt": -0.25, "Al": -2.23}, "in_equilibrium_with": ["N₂ gas at 1000 K and 1 bar", "solid Pt₂Al from the Materials Project"]}, "unpaired_electrons": {"+3": 0, "+2": 1, "+1": 2, "0": 3, "-1": 2, "-2": 1, "-3": 0}, "capture_of_a_carrier": {"charge_before": -1, "captures": "hole", "zero_phonon_line_eV": 3.02, "relaxation_energy_eV": 0.67, "mean_phonon_energy_meV": 66, "huang_rhys_factor": null, "classical_barrier_to_nonradiative_capture_eV": 2.08, "emission_peak_if_radiative_eV": 2.35, "emission_width_at_300_K_eV": 0.53}}, "bader_charges": {"method": "Bader's partition of r²SCAN's density in our DFT code, on VASP's structures and spins, in units of e. They are usually much smaller than formal charges.", "by_the_cell's_charge": {"+3": {"guest": 1.21, "atom_that_it_replaces": 2.5, "nearest_neighbours": [{"element": "N", "count": 4, "mean_charge": -1.69, "in_the_perfect_crystal": -2.5}]}, "+2": {"guest": 1.04, "atom_that_it_replaces": 2.5, "nearest_neighbours": [{"element": "N", "count": 4, "mean_charge": -1.82, "in_the_perfect_crystal": -2.5}]}, "+1": {"guest": 0.85, "atom_that_it_replaces": 2.5, "nearest_neighbours": [{"element": "N", "count": 4, "mean_charge": -1.95, "in_the_perfect_crystal": -2.5}]}, "0": {"guest": 0.64, "atom_that_it_replaces": 2.5, "nearest_neighbours": [{"element": "N", "count": 4, "mean_charge": -2.07, "in_the_perfect_crystal": -2.5}]}, "−1": {"guest": 0.33, "atom_that_it_replaces": 2.5, "nearest_neighbours": [{"element": "N", "count": 4, "mean_charge": -2.17, "in_the_perfect_crystal": -2.5}]}, "−2": {"guest": -0.13, "atom_that_it_replaces": 2.5, "nearest_neighbours": [{"element": "N", "count": 3, "mean_charge": -2.2, "in_the_perfect_crystal": -2.5}]}, "−3": {"guest": -0.64, "atom_that_it_replaces": 2.5, "nearest_neighbours": [{"element": "Al", "count": 1, "mean_charge": 2.49, "in_the_perfect_crystal": 2.5}, {"element": "N", "count": 4, "mean_charge": -2.31, "in_the_perfect_crystal": -2.5}]}}}, "second_code": {"method": "Our DFT code repeated the stable states in r²SCAN as single points on VASP's structures and spins, with its own PAW files and its own energies of the elements. It then searched each for a lower electronic state, with the spin free and the atoms held. The structures, the band edges, any change in a larger supercell and any hydrogen-like estimate are taken from the first calculation, so those aren't checked.", "levels_above_valence_band": {"(+3/+2)": {"VASP_eV": 0.15, "dft_eV": 0.19, "difference_as_percent_of_the_gap": 0.8}, "(+2/+1)": {"VASP_eV": 0.85, "dft_eV": 0.87, "difference_as_percent_of_the_gap": 0.4}, "(+1/0)": {"VASP_eV": 1.81, "dft_eV": 1.82, "difference_as_percent_of_the_gap": 0.1}, "(0/−1)": {"VASP_eV": 3.02, "dft_eV": 3.01, "difference_as_percent_of_the_gap": -0.1}, "(−1/−2)": {"VASP_eV": 3.72, "dft_eV": 3.71, "difference_as_percent_of_the_gap": -0.2}, "(−2/−3)": {"VASP_eV": 4.35, "dft_eV": 4.35, "difference_as_percent_of_the_gap": 0.0}}, "formation_energy_from_the_elements_in_mid_gap": {"VASP_eV": 7.88, "dft_eV": 7.83, "difference_as_percent": -0.6}, "search_by_charge": {"+3": "It found no state more than 0.05 eV lower.", "+2": "It found no state more than 0.05 eV lower.", "+1": "It found no state more than 0.05 eV lower.", "0": "It found no state more than 0.05 eV lower.", "−1": "It found no state more than 0.05 eV lower.", "−2": "It found no state more than 0.05 eV lower.", "−3": "It found no state more than 0.05 eV lower."}}, "g0w0": {"method": "Our DFT code ran G₀W₀ from r²SCAN, without spin–orbit coupling, on the host's own cell, with a k-mesh of 5×5×3, and on the defect's closed shells, with the supercell's 64 sites and one k-point. A closed shell's quasiparticle gives the level with the atoms held, and our own code corrects that for the cell's size, taking its charge as a point. VASP's energy of the relaxation that follows is added where an electron leaves, and subtracted where one arrives. A level that takes several electrons at once is the mean of its steps. These levels weren't converged in the cell's size or checked against measurements, and a d or f level can depend strongly on the functional from which G₀W₀ starts.", "host's_gap_eV": 6.4, "levels": {"(+3/+2)": {"r²SCAN's_level_as_percent_of_HSE06's_gap": 3, "G₀W₀'s_level_above_its_valence_band_eV": 0.14, "as_percent_of_its_gap": 2, "steps": [{"from_charge": 3, "to_charge": 2, "G₀W₀'s_level_with_the_atoms_held_eV": 0.63, "r²SCAN's_relaxation_energy_eV": 0.66, "change_in_a_larger_supercell_eV": 0.16}]}, "(−2/−3)": {"r²SCAN's_level_as_percent_of_HSE06's_gap": 78, "G₀W₀'s_level_above_its_valence_band_eV": 4.63, "as_percent_of_its_gap": 72, "steps": [{"from_charge": -3, "to_charge": -2, "G₀W₀'s_level_with_the_atoms_held_eV": 3.81, "r²SCAN's_relaxation_energy_eV": 0.79, "change_in_a_larger_supercell_eV": 0.03}]}}}}, "HSE06": {"method": {"name": "HSE06 supercell at one k-point, with the atoms relaxed from where r²SCAN left them after a search in PBEsol, and corrected for its size, with r²SCAN's changes of energy in a larger supercell of 156 atoms", "program": "Our DFT code, after the semilocal runs in VASP 6.6.1, with our own scripts for the search, the relaxations and the size correction", "known_error": "As it's run here, against 33 measured levels of 4d and 5d metals on a site (21 in Si or Ge), this method was 0.12 eV off on average, or 10% of the gap (32% at worst), and mostly too high, where guessing mid-gap is 26% off. Any that it didn't find in the gap (6) count as at its edge. That passed our mark. The tests of the method as it's run here weren't blind: the calculation, and our rules for which values count, were refined after results on those cases had been seen, though nothing was fitted to them."}, "values": {"host_band_gap_eV": 5.6, "stable_charges": [2, 1, 0, -1, -2, -3], "transition_levels": [{"charges": "+2/+1", "above_valence_band_eV": 0.6, "below_conduction_band_eV": 4.99}, {"charges": "+1/0", "above_valence_band_eV": 1.62, "below_conduction_band_eV": 3.98}, {"charges": "0/-1", "above_valence_band_eV": 2.82, "below_conduction_band_eV": 2.78}, {"charges": "-1/-2", "above_valence_band_eV": 3.59, "below_conduction_band_eV": 2.01}, {"charges": "-2/-3", "above_valence_band_eV": 4.3, "below_conduction_band_eV": 1.29}], "capture_of_a_carrier": {"charge_before": -1, "captures": "hole", "zero_phonon_line_eV": 2.82, "relaxation_energy_eV": 0.62, "mean_phonon_energy_meV": 73, "huang_rhys_factor": 8.5, "classical_barrier_to_nonradiative_capture_eV": 1.97, "emission_peak_if_radiative_eV": 2.21, "emission_width_at_300_K_eV": 0.53}}}, "DD-RSH-CAM": {"method": {"name": "DD-RSH-CAM supercell at one k-point, with the atoms relaxed from where r²SCAN left them after a search in PBEsol, and corrected for its size, with r²SCAN's changes of energy in a larger supercell of 156 atoms", "program": "Our DFT code, after the semilocal runs in VASP 6.6.1, with our own scripts for the search, the relaxations and the size correction", "known_error": "As it's run here, against 31 measured levels of 4d and 5d metals on a site (21 in Si or Ge), this method was 0.17 eV off on average, or 13% of the gap (32% at worst), and mostly too high, where guessing mid-gap is 25% off. Any that it didn't find in the gap (6) count as at its edge. That passed our mark. It gave no value for 2 more. The tests of the method as it's run here weren't blind: the calculation, and our rules for which values count, were refined after results on those cases had been seen, though nothing was fitted to them."}, "values": {"host_band_gap_eV": 6.4, "stable_charges": [3, 2, 1, 0, -1, -2, -3], "transition_levels": [{"charges": "+3/+2", "above_valence_band_eV": 0.37, "below_conduction_band_eV": 6.03}, {"charges": "+2/+1", "above_valence_band_eV": 1.03, "below_conduction_band_eV": 5.37}, {"charges": "+1/0", "above_valence_band_eV": 2.0, "below_conduction_band_eV": 4.39}, {"charges": "0/-1", "above_valence_band_eV": 3.39, "below_conduction_band_eV": 3.01}, {"charges": "-1/-2", "above_valence_band_eV": 4.25, "below_conduction_band_eV": 2.14}, {"charges": "-2/-3", "above_valence_band_eV": 5.02, "below_conduction_band_eV": 1.38}], "capture_of_a_carrier": {"charge_before": -1, "captures": "hole", "zero_phonon_line_eV": 3.39, "relaxation_energy_eV": 0.6, "mean_phonon_energy_meV": 78, "huang_rhys_factor": 7.8, "classical_barrier_to_nonradiative_capture_eV": 3.2, "emission_peak_if_radiative_eV": 2.78, "emission_width_at_300_K_eV": 0.54}}}}, "agreement": "The functionals r²SCAN, HSE06 and DD-RSH-CAM agree that this defect can turn positive (a donor level) or negative (an acceptor level), but not on its charges: in r²SCAN and DD-RSH-CAM it is stable at a charge of +3, +2, +1, 0, −1, −2 and −3; in HSE06 at +2, +1, 0, −1, −2 and −3. A level counts here however deep it is, and needn't dope the crystal. Of the levels that can be compared, (+2/+1) differs most: r²SCAN, HSE06 and DD-RSH-CAM put it 15%, 11% and 16% of the way up their gaps, and differ by 5% of the gap. These results aren't independent: the hybrids start from r²SCAN's structures and spins, or from each other's, and try no other charge, and r²SCAN takes HSE06's band edges.", "formation_energy_from_the_elements_in_mid_gap": {"about": "The guest comes from its element at 0 K, and any atom that it replaces returns to its own, so no compound limits their chemical potentials. The Fermi level is in the middle of HSE06's gap, and each method has its own lowest charge there. The elements have r²SCAN's structures and magnetic orders in each method, but for weak moments and moves worth under 0.05 eV, and any change that r²SCAN found in a larger supercell is added in each. Unless it's noted otherwise, the r²SCAN and rev-vdW-DF2 values are VASP's, shifted by our DFT code's difference from it on single points in r²SCAN. The HSE06 value comes from the same code and supercells as its levels, with no dispersion forces. The rev-vdW-DF2 value comes from single points in VASP on r²SCAN's structures and spins, at each charge within 0.5 eV of the lowest in r²SCAN. HSE06's and rev-vdW-DF2's formation energies haven't been checked against measurements. HSE06's value rests on elemental Pt, and a hybrid is poorly suited to a metal with partly filled d bands.", "r²SCAN": {"program": "VASP, shifted towards our DFT code", "charge": 0, "energy_eV": 7.83}, "HSE06": {"program": "our DFT code", "charge": 0, "energy_eV": 7.68, "by_charge_with_fermi_level_at_valence_band_top_eV": {"+2": 5.46, "+1": 6.06, "0": 7.68, "−1": 10.5, "−2": 14.09, "−3": 18.39}}, "rev-vdW-DF2": {"program": "VASP, shifted towards our DFT code", "charge": 0, "energy_eV": 7.8}, "agreement": {"on_the_sign": "they agree", "spread_eV": 0.15, "spread_as_percent_of_the_mean_size": 2}}, "explaining_quantities": {"about": "These are for the first supercell, and the charges that came out stable, except those whose energy is only an estimate. Each functional relaxes from the last one's structure, and stops once it's predicted to gain under 8 meV more (16 in r²SCAN, after its first step), so distances may be a few hundredths of an Å off its own minimum, or still the last one's. One k-point can split bonds that should be equal, by as much as 6% for a soft centre in a narrow gap, and so a splitting of that size doesn't show a real distortion. A guest's move off its site may be false too. Orbitals are Kohn–Sham ones at the supercell's one k-point, which misses the band edges, and count from that functional's own valence-band top with no correction for the cell's charge, so they aren't transition levels. The nearest atoms needn't all be bonded.", "host_band_edges_on_r²SCAN's_structure_with_the_mean_potentials_aligned": {"r²SCAN": {"valence_band_top_eV": 0.0, "conduction_band_bottom_eV": 4.91}, "HSE06": {"valence_band_top_eV": -0.65, "conduction_band_bottom_eV": 4.95}}, "host_static_permittivity_in_r²SCAN_principal_values": [7.8, 7.8, 9.2], "r²SCAN": {"moments_and_shares": "within VASP's atomic spheres", "nearest_atoms_of_the_replaced_atom_Å": {"N": [1.89, 1.89, 1.89, 1.9]}, "by_charge": {"+3": {"no_atom_moved_in_this_functional": true, "nearest_atoms_Å": {"N": [1.93, 1.93, 1.93, 2.0]}, "guest_off_its_site_Å": 0.15, "largest_move_of_a_host_atom_Å": 0.11, "the_cell's_moment_μB": 0, "highest_filled_orbital": {"eV": -0.35, "percent_on_the_guest": 2}, "lowest_empty_orbital": {"eV": 0.66, "percent_on_the_guest": 49}}, "+2": {"nearest_atoms_Å": {"N": [1.99, 2.0, 2.0, 2.04]}, "guest_off_its_site_Å": 0.17, "largest_move_of_a_host_atom_Å": 0.2, "the_cell's_moment_μB": 1, "moment_on_the_guest_μB": 0.42, "highest_filled_orbital": {"eV": 0.42, "percent_on_the_guest": 47}, "lowest_empty_orbital": {"eV": 1.01, "percent_on_the_guest": 49}}, "+1": {"nearest_atoms_Å": {"N": [2.04, 2.06, 2.07, 2.07]}, "guest_off_its_site_Å": 0.12, "largest_move_of_a_host_atom_Å": 0.21, "the_cell's_moment_μB": 2, "moment_on_the_guest_μB": 0.86, "highest_filled_orbital": {"eV": 0.82, "percent_on_the_guest": 47}, "lowest_empty_orbital": {"eV": 1.58, "percent_on_the_guest": 53}}, "0": {"nearest_atoms_Å": {"N": [2.11, 2.11, 2.11, 2.11]}, "guest_off_its_site_Å": 0.04, "largest_move_of_a_host_atom_Å": 0.25, "the_cell's_moment_μB": 3, "moment_on_the_guest_μB": 1.4, "highest_filled_orbital": {"eV": 1.18, "percent_on_the_guest": 50}, "lowest_empty_orbital": {"eV": 2.25, "percent_on_the_guest": 62}}, "-1": {"nearest_atoms_Å": {"N": [2.08, 2.2, 2.21, 2.21]}, "guest_off_its_site_Å": 0.24, "largest_move_of_a_host_atom_Å": 0.43, "the_cell's_moment_μB": 2, "moment_on_the_guest_μB": 1.02, "highest_filled_orbital": {"eV": 1.93, "percent_on_the_guest": 63}, "lowest_empty_orbital": {"eV": 2.68, "percent_on_the_guest": 64}}, "-2": {"nearest_atoms_Å": {"N": [2.06, 2.18, 2.21, 2.55]}, "guest_off_its_site_Å": 0.49, "largest_move_of_a_host_atom_Å": 0.51, "the_cell's_moment_μB": 1, "moment_on_the_guest_μB": 0.55, "highest_filled_orbital": {"eV": 2.04, "percent_on_the_guest": 62}, "lowest_empty_orbital": {"eV": 3.0, "percent_on_the_guest": 68}}, "-3": {"nearest_atoms_Å": {"N": [2.11, 2.15, 2.51, 2.51], "Al": [2.43]}, "guest_off_its_site_Å": 0.58, "largest_move_of_a_host_atom_Å": 0.57, "the_cell's_moment_μB": 0, "highest_filled_orbital": {"eV": 2.23, "percent_on_the_guest": 55}, "lowest_empty_orbital": {"eV": 5.8, "percent_on_the_guest": 12}}}}, "HSE06": {"moments_and_shares": "Hirshfeld's and Voronoi's, in our DFT code", "nearest_atoms_of_the_replaced_atom_Å": {"N": [1.89, 1.89, 1.89, 1.9]}, "by_charge": {"+2": {"nearest_atoms_Å": {"N": [1.97, 1.97, 1.97, 2.02]}, "guest_off_its_site_Å": 0.18, "largest_move_of_a_host_atom_Å": 0.18, "the_cell's_moment_μB": 1, "moment_on_the_guest_μB": 0.43, "highest_filled_orbital": {"eV": 0.37, "percent_on_the_guest": 31}, "lowest_empty_orbital": {"eV": 1.93, "percent_on_the_guest": 36}}, "+1": {"nearest_atoms_Å": {"N": [2.01, 2.04, 2.04, 2.04]}, "guest_off_its_site_Å": 0.13, "largest_move_of_a_host_atom_Å": 0.19, "the_cell's_moment_μB": 2, "moment_on_the_guest_μB": 0.91, "highest_filled_orbital": {"eV": 0.79, "percent_on_the_guest": 32}, "lowest_empty_orbital": {"eV": 2.55, "percent_on_the_guest": 40}}, "0": {"nearest_atoms_Å": {"N": [2.09, 2.09, 2.09, 2.1]}, "guest_off_its_site_Å": 0.03, "largest_move_of_a_host_atom_Å": 0.23, "the_cell's_moment_μB": 3, "moment_on_the_guest_μB": 1.5, "highest_filled_orbital": {"eV": 1.16, "percent_on_the_guest": 35}, "lowest_empty_orbital": {"eV": 3.18, "percent_on_the_guest": 46}}, "-1": {"nearest_atoms_Å": {"N": [2.09, 2.17, 2.17, 2.18]}, "guest_off_its_site_Å": 0.19, "largest_move_of_a_host_atom_Å": 0.39, "the_cell's_moment_μB": 2, "moment_on_the_guest_μB": 1.1, "highest_filled_orbital": {"eV": 1.96, "percent_on_the_guest": 45}, "lowest_empty_orbital": {"eV": 3.66, "percent_on_the_guest": 50}}, "-2": {"nearest_atoms_Å": {"N": [2.05, 2.16, 2.18, 2.52]}, "guest_off_its_site_Å": 0.44, "largest_move_of_a_host_atom_Å": 0.47, "the_cell's_moment_μB": 1, "moment_on_the_guest_μB": 0.6, "highest_filled_orbital": {"eV": 2.11, "percent_on_the_guest": 47}, "lowest_empty_orbital": {"eV": 4.13, "percent_on_the_guest": 52}}, "-3": {"nearest_atoms_Å": {"N": [2.09, 2.13, 2.49, 2.5], "Al": [2.45]}, "guest_off_its_site_Å": 0.56, "largest_move_of_a_host_atom_Å": 0.53, "the_cell's_moment_μB": 0, "highest_filled_orbital": {"eV": 2.4, "percent_on_the_guest": 38}, "lowest_empty_orbital": {"eV": 6.55, "percent_on_the_guest": 4}}}}, "DD-RSH-CAM": {"moments_and_shares": "Hirshfeld's and Voronoi's, in our DFT code", "nearest_atoms_of_the_replaced_atom_Å": {"N": [1.89, 1.89, 1.89, 1.9]}, "by_charge": {"+3": {"nearest_atoms_Å": {"N": [1.9, 1.9, 1.9, 1.97]}, "guest_off_its_site_Å": 0.14, "largest_move_of_a_host_atom_Å": 0.12, "the_cell's_moment_μB": 0, "highest_filled_orbital": {"eV": -0.39, "percent_on_the_guest": 1}, "lowest_empty_orbital": {"eV": 2.62, "percent_on_the_guest": 35}}, "+2": {"nearest_atoms_Å": {"N": [1.96, 1.96, 1.98, 2.01]}, "guest_off_its_site_Å": 0.16, "largest_move_of_a_host_atom_Å": 0.18, "the_cell's_moment_μB": 1, "moment_on_the_guest_μB": 0.43, "highest_filled_orbital": {"eV": 0.26, "percent_on_the_guest": 29}, "lowest_empty_orbital": {"eV": 2.94, "percent_on_the_guest": 37}}, "+1": {"nearest_atoms_Å": {"N": [2.0, 2.04, 2.05, 2.05]}, "guest_off_its_site_Å": 0.11, "largest_move_of_a_host_atom_Å": 0.19, "the_cell's_moment_μB": 2, "moment_on_the_guest_μB": 0.93, "highest_filled_orbital": {"eV": 0.67, "percent_on_the_guest": 29}, "lowest_empty_orbital": {"eV": 3.52, "percent_on_the_guest": 40}}, "0": {"nearest_atoms_Å": {"N": [2.08, 2.08, 2.08, 2.09]}, "guest_off_its_site_Å": 0.02, "largest_move_of_a_host_atom_Å": 0.21, "the_cell's_moment_μB": 3, "moment_on_the_guest_μB": 1.56, "highest_filled_orbital": {"eV": 1.0, "percent_on_the_guest": 31}, "lowest_empty_orbital": {"eV": 4.32, "percent_on_the_guest": 46}}, "-1": {"nearest_atoms_Å": {"N": [2.12, 2.16, 2.16, 2.18]}, "guest_off_its_site_Å": 0.13, "largest_move_of_a_host_atom_Å": 0.37, "the_cell's_moment_μB": 2, "moment_on_the_guest_μB": 1.19, "highest_filled_orbital": {"eV": 1.97, "percent_on_the_guest": 43}, "lowest_empty_orbital": {"eV": 4.88, "percent_on_the_guest": 52}}, "-2": {"nearest_atoms_Å": {"N": [2.07, 2.17, 2.18, 2.53]}, "guest_off_its_site_Å": 0.42, "largest_move_of_a_host_atom_Å": 0.46, "the_cell's_moment_μB": 1, "moment_on_the_guest_μB": 0.66, "highest_filled_orbital": {"eV": 2.15, "percent_on_the_guest": 45}, "lowest_empty_orbital": {"eV": 5.45, "percent_on_the_guest": 54}}, "-3": {"nearest_atoms_Å": {"N": [2.09, 2.13, 2.53, 2.54], "Al": [2.44]}, "guest_off_its_site_Å": 0.58, "largest_move_of_a_host_atom_Å": 0.53, "the_cell's_moment_μB": 0, "highest_filled_orbital": {"eV": 2.53, "percent_on_the_guest": 39}, "lowest_empty_orbital": {"eV": 7.46, "percent_on_the_guest": 4}}}}}, "structure": {"host": {"relaxed_in": "r²SCAN", "relaxed_by": "our DFT code", "cell": {"a": 3.107, "c": 4.979}, "sites": [["Al", "2b", "1/3", "2/3", 0], ["N", "2b", "1/3", "2/3", 0.3816]], "starting_structure": "a measured one from the Crystallography Open Database"}, "defect_in_r²SCAN": {"supercell_vectors_Å": [[7.768, 2.691, -4.979], [-1.554, 8.072, -4.979], [7.768, 2.691, 4.979]], "the_16_nearest_atoms_from_the_guest_by_charge_Å": {"+3": [["N", 1.62, -0.94, -0.47], ["N", -1.61, -0.95, -0.47], ["N", 0.02, 1.87, -0.47], ["N", 0.01, 0.0, 2.0], ["N", 0.0, 0.0, -2.87], ["Al", -1.58, -0.92, -2.44], ["Al", 0.01, 1.83, -2.44], ["Al", 1.59, -0.92, -2.44], ["Al", -1.62, 2.73, 0.2], ["Al", -3.18, 0.04, 0.2], ["Al", 1.65, 2.74, 0.2], ["Al", -1.55, -2.79, 0.2], ["Al", 3.2, 0.04, 0.19], ["Al", 1.57, -2.79, 0.19], ["Al", 0.01, 1.85, 2.65], ["Al", -1.6, -0.93, 2.65]], "+2": [["N", 1.68, -0.97, -0.45], ["N", -1.73, -0.89, -0.45], ["N", -0.09, 1.95, -0.45], ["N", -0.03, 0.02, 2.04], ["N", -0.04, 0.02, -2.81], ["Al", 1.56, -0.9, -2.39], ["Al", -1.65, -0.88, -2.39], ["Al", -0.06, 1.87, -2.39], ["Al", 3.15, 0.05, 0.21], ["Al", 1.53, -2.76, 0.21], ["Al", -1.61, -2.72, 0.2], ["Al", 1.55, 2.75, 0.2], ["Al", 1.56, -0.9, 2.67], ["Al", -1.68, 2.77, 0.2], ["Al", -3.24, 0.08, 0.2], ["Al", -0.05, 1.87, 2.66]], "+1": [["N", 0.0, 0.0, 2.04], ["N", 0.0, 2.0, -0.5], ["N", 1.73, -1.01, -0.5], ["N", -1.74, -1.0, -0.5], ["N", 0.0, 0.0, -2.84], ["Al", -0.01, 1.85, -2.4], ["Al", -1.61, -0.93, -2.39], ["Al", 1.6, -0.93, -2.4], ["Al", 1.6, 2.73, 0.15], ["Al", 3.17, 0.01, 0.15], ["Al", -1.61, 2.73, 0.15], ["Al", -1.57, -2.76, 0.14], ["Al", 1.57, -2.76, 0.15], ["Al", -3.17, 0.01, 0.15], ["Al", 0.0, 1.83, 2.62], ["Al", -1.59, -0.92, 2.62]], "0": [["N", -1.72, -0.99, -0.71], ["N", 0.0, 0.0, 2.11], ["N", 1.72, -0.99, -0.71], ["N", 0.0, 1.99, -0.71], ["Al", -1.58, -0.91, 2.49], ["Al", 0.0, 1.83, 2.49], ["Al", 1.58, -0.91, 2.49], ["N", 0.0, 0.0, -3.12], ["Al", -1.56, -2.72, -0.04], ["Al", 1.57, 2.72, -0.04], ["Al", 1.57, -2.72, -0.04], ["Al", 3.15, 0.01, -0.04], ["Al", -3.15, 0.01, -0.04], ["Al", -1.58, 2.72, -0.04], ["Al", -1.57, -0.9, -2.58], ["Al", 1.57, -0.91, -2.58]], "-1": [["N", 1.7, -0.98, -0.67], ["N", -0.22, 0.13, 2.19], ["N", -1.95, -0.83, -0.59], ["N", -0.25, 2.11, -0.6], ["Al", 2.96, 0.12, 0.06], ["Al", 1.38, -2.62, 0.06], ["Al", 1.39, -0.8, -2.5], ["Al", 1.35, -0.78, 2.55], ["N", -0.2, 0.11, -3.04], ["Al", -1.75, -2.56, 0.05], ["Al", 1.34, 2.8, 0.05], ["Al", -1.77, -0.77, -2.44], ["Al", -0.22, 1.92, -2.45], ["Al", -0.22, 1.93, 2.55], ["Al", -1.78, -0.78, 2.56], ["Al", -3.35, 0.14, 0.06]], "-2": [["N", 1.44, -1.17, -0.89], ["N", -0.53, 0.05, 2.12], ["N", -0.54, 2.02, -0.71], ["N", -2.23, -0.99, -0.74], ["Al", 2.59, 0.01, -0.06], ["Al", 1.06, -0.87, 2.38], ["Al", 1.06, 2.63, -0.07], ["Al", 1.09, -2.74, -0.07], ["Al", 1.09, -0.93, -2.66], ["Al", -0.49, 1.83, 2.44], ["Al", -0.5, 1.79, -2.55], ["N", -0.48, 0.0, -3.2], ["N", 2.67, 0.0, 1.86], ["N", 2.66, 1.81, -0.69], ["Al", -2.06, -0.89, 2.42], ["Al", -2.03, -2.66, -0.09]], "-3": [["N", -1.48, -0.83, -1.26], ["N", 0.48, 0.27, 2.08], ["Al", -1.15, -0.66, 2.04], ["N", 0.38, 2.24, -1.08], ["N", 2.13, -0.77, -1.08], ["Al", -1.12, -2.38, -0.35], ["Al", -2.67, 0.23, -0.36], ["Al", 0.39, 2.07, 2.15], ["Al", 1.99, -0.69, 2.16], ["Al", 1.9, -2.41, -0.37], ["Al", -1.15, 2.88, -0.38], ["N", -1.21, -2.52, 1.57], ["N", -2.8, 0.23, 1.56], ["Al", -1.19, -0.67, -3.02], ["Al", 1.91, 2.9, -0.39], ["Al", 3.47, 0.21, -0.38]]}}}, "notes": {"on all the methods": ["Charges from +3 to −3 were calculated, in a supercell of 64 atoms whose images lie 9.6 Å apart. There, at one mean-value k-point, away from Γ, VASP relaxed 91 defect structures with PBEsol, and then, with r²SCAN, the best at each charge that the defect held. A relaxation stops, often at its first step in the second functional, once it is predicted to gain under 4 meV more in the first or 8 meV in the second (16 after its first step), and that gain is counted. One that runs out of steps may have up to 50 meV left. The size correction (after Kumagai and Oba) uses a static permittivity of 7.8 to 9.2 by axis. Of the structures in PBEsol, 52 began from random distortions, at charges of +3, +2, +1, 0, −1, −2 and −3. Where PBEsol left other forms near the best there, the lowest few were relaxed in r²SCAN too. Last, eight in PBEsol began from the best structure of a nearby charge. That stage found no clearly lower state that is counted.", "Only the nearest neighbours are listed, so longer bonds may be left out.", "Every value leaves out spin–orbit coupling, which in r²SCAN hardly changes the host's gap. It is strong in the 5d shell of Pt, so any level or spin that involves that shell is less sure.", "The host was relaxed with its symmetry kept. On a coarser k-mesh that both codes took, VASP's gap with the supercell's PAW files differs from our DFT code's in HSE06 by −0.013 eV (−0.2%), and in DD-RSH-CAM by −0.056 eV (−0.9%). The conduction-band bottom is set by our DFT code's gap, so depths below it from VASP's cells would change by as much against VASP's own.", "DD-RSH-CAM's share of exact exchange comes from the electronic permittivity in r²SCAN, and wasn't made self-consistent. Fitted to the screening in the random-phase approximation on r²SCAN's bands, its inverse range is 1.43 Å⁻¹.", "The search can still miss a lower structure. In 91 settled defects of a random sample, twelve further random starting structures at each charge that they held lowered the least energy at some Fermi level by over 0.1 eV in 11, in r²SCAN's first supercell. The median of those falls was 0.4 eV (17% of the gap), and the largest 1.9 eV. Counting unstable charges too, 27 of 424 states fell by over 0.1 eV. This record's values include no such further random structures.", "To scale any error here, 0.1 eV is 1.8% of this crystal's gap in HSE06. The tests and other runs of ours that the methods' notes cite mostly used earlier builds of the programs."], "on r²SCAN": ["Aligned by the mean electrostatic potential, HSE06's valence-band top lies 0.65 eV below r²SCAN's, and its conduction-band bottom 0.04 eV above r²SCAN's, whose gap is 4.91 eV with the supercell's settings. Unless it is said below, a deep level stays put while those edges move, so its depth changes by that edge's shift.", "With r²SCAN, VASP also relaxed the states that are stable or nearly so in a larger supercell, of 156 atoms whose images lie 12.3 Å apart, and corrected them likewise. That changed their energies by −0.18 eV at +3, −0.02 eV at +2, −0.05 eV at +1, 0.00 eV at 0, +0.02 eV at −1, +0.03 eV at −2 and +0.06 eV at −3. The results include those changes, while the structures and the relaxation that follows a capture are the first cell's. Any other charge takes the change of the nearest one that was repeated. Counting from the valence-band top, the first cell alone gave (+2/+1) at 0.88 eV; (+1/0) at 1.76 eV; (0/−1) at 3.00 eV; (−1/−2) at 3.71 eV; (−2/−3) at 4.32 eV. A still larger cell might move (+3/+2) by up to as much again, either way.", "At a charge of +1, with two unpaired electrons and 54% of the atoms' spin on one Pt, it has 4 N at 2.04 to 2.07 Å, where Al had 4 N at 1.89 Å. At a charge of 0, with three unpaired electrons and 59% of the atoms' spin on one Pt, it has 4 N at 2.11 Å, where Al had 4 N at 1.89 Å. At a charge of +2, with one unpaired electron and 50% of the atoms' spin on one Pt, it has 4 N at 1.99 to 2.04 Å, where Al had 4 N at 1.89 Å. At a charge of +3, it has 4 N at 1.93 to 2.00 Å, where Al had 4 N at 1.89 Å. At a charge of −1, with two unpaired electrons and 62% of the atoms' spin on one Pt, it has 4 N at 2.08 to 2.21 Å, where Al had 4 N at 1.89 Å.", "At a charge of −1 the defect can capture a hole from the valence-band top, which frees 3.02 eV. The atoms then move, by 3.5 amu^½ Å in mass-weighted distance, and give 0.67 eV to phonons, so the emission peaks at 2.35 eV. Of that relaxation, 0.24 eV is the correction for the cell's size, mostly for the ions' polarisation beyond it. The motion and its forces are only those within the cell. By the forces that set off that motion, the phonons' mean energy is 66 meV. That makes the band 0.49 eV wide at half its height in the cold, and 0.53 eV at 300 K. The two states' parabolas cross 2.1 eV up, which is the classical barrier to capture without light. Any error in HSE06's gap passes into these energies. Stiff modes rule the phonons' mean energy, and far softer ones the atoms' motion, so that Huang–Rhys factor can't be trusted. This isn't the light of a transition within Pt's own d or f shells, which wasn't calculated. In our tests of an earlier version of this method in GaN, emission peaks were 0.15 to 0.9 eV too low, or 4 to 26% of its gap.", "Where Pt has a partly filled d or f shell, its levels are less sure, since r²SCAN misplaces such a shell. That near the valence-band top, and at so high a charge, (+3/+2) may not lie in the gap at all, given the error of the correction for the cell's size.", "N₂ is taken as no richer than at 1000 K and 1 bar, and all else is at 0 K.", "The size correction reaches 2.7 eV in the first supercell, so the energy at a charge of +3 and −3 is less sure. The level (+3/+2) lies inside r²SCAN's own valence band, and would leave the gap if it moved with that edge to HSE06's. Its structure at a charge of −2 and −3 isn't described here, and may differ by bonds that are broken or made. HSE06 often makes so wide a gap too narrow, by a few tenths of an eV or, in the widest, by over 2 eV, so levels may lie further from one edge or both than is given, and one just inside the true gap may be missed. The edges' error also passes into the formation energies of charged states, and of those with a shallow or localised carrier.", "The chemical potentials rest on energies at 0 K in r²SCAN, by our DFT code, of the elements, the host and any competing phases, each relaxed within its symmetry and searched for lower magnetic states in small cells. Those phases were picked from lists of known and predicted crystals by earlier calculations and learned potentials' estimates, so one may have been missed. Unmeasured cells that seem to be only the host with a little of the guest weren't counted."], "on HSE06": ["Our DFT code then relaxed the perfect cell and seven of the defect's structures in HSE06, on the same lattice. The perfect cell's atoms hardly moved. The valence-band top and the gap of 5.60 eV are HSE06's by our DFT code for the crystal's own cell, whose atoms were relaxed likewise, but on a k-mesh and with its symmetry kept. That hardly changed the gap.", "At each structure's end our DFT code searched for a lower electronic state, with the net spin free. The atoms were held in that search, so it can miss a state that is lower only once they have moved. For the states that count it found none more than 0.03 eV lower.", "With r²SCAN, VASP also relaxed the states that are stable or nearly so in a larger supercell, of 156 atoms whose images lie 12.3 Å apart, and corrected them likewise. That changed their energies by −0.18 eV at +3, −0.02 eV at +2, −0.05 eV at +1, 0.00 eV at 0, +0.02 eV at −1, +0.03 eV at −2 and +0.06 eV at −3. HSE06 wasn't run in that cell, and its energies at those charges are given the same changes. A still larger cell might move a level by up to as much again, either way. Any other charge takes the change of the nearest one that was repeated.", "As the Fermi level rises through the gap, the defect's charge goes from +2 to +1, then 0, then −1, then −2, then −3. (+2/+1) lies 0.60 eV above the valence-band top and 4.99 eV below the conduction-band bottom. (+1/0) lies 1.62 eV above the valence-band top and 3.98 eV below the conduction-band bottom. (0/−1) lies 2.82 eV above the valence-band top and 2.78 eV below the conduction-band bottom. (−1/−2) lies 3.59 eV above the valence-band top and 2.01 eV below the conduction-band bottom. (−2/−3) lies 4.30 eV above the valence-band top and 1.29 eV below the conduction-band bottom.", "Counting from the valence-band top, the study from r²SCAN's energies, in the same gap, has (+3/+2) at 0.15 eV; (+2/+1) at 0.85 eV; (+1/0) at 1.81 eV; (0/−1) at 3.02 eV; (−1/−2) at 3.72 eV; (−2/−3) at 4.35 eV.", "At a charge of +1, with two unpaired electrons and 45% of the atoms' spin on one Pt, it has 4 N at 2.01 to 2.04 Å, where Al had 4 N at 1.89 Å. At a charge of +2, with one unpaired electron and 60% of the atoms' spin on one Pt and one N, it has 4 N at 1.97 to 2.02 Å, where Al had 4 N at 1.89 Å. At a charge of 0, with three unpaired electrons and 50% of the atoms' spin on one Pt, it has 4 N at 2.09 Å, where Al had 4 N at 1.89 Å. At a charge of −1, with two unpaired electrons and 55% of the atoms' spin on one Pt, it has 4 N at 2.09 to 2.18 Å, where Al had 4 N at 1.89 Å. At a charge of −2, with one unpaired electron and 60% of the atoms' spin on one Pt, it has 3 N at 2.05 to 2.18 Å, where Al had 4 N at 1.89 Å (of which 1 N is now 2.52 Å away), and lies 0.4 Å off the site.", "The defect's own relaxation in HSE06 gained 0.04 eV at +3, 0.03 eV at +2, 0.02 eV at +1, 0.02 eV at 0, 0.03 eV at −1, 0.02 eV at −2 and 0.02 eV at −3.", "At a charge of −1 the defect can capture a hole from the valence-band top, which frees 2.82 eV. The atoms then move, by 2.7 amu^½ Å in mass-weighted distance, and give 0.62 eV to phonons, so the emission peaks at 2.21 eV. Of that relaxation, 0.24 eV is the correction for the cell's size, mostly for the ions' polarisation beyond it. The motion and its forces are only those within the cell. By the forces that set off that motion, the phonons' mean energy is 73 meV, and so the Huang–Rhys factor is 8.5. That makes the band 0.50 eV wide at half its height in the cold, and 0.53 eV at 300 K. The two states' parabolas cross 2.0 eV up, which is the classical barrier to capture without light. Any error in HSE06's gap passes into these energies. Stiff modes rule the phonons' mean energy, so the Huang–Rhys factor is a lower bound. This isn't the light of a transition within Pt's own d or f shells, which wasn't calculated. This hybrid's light, as it's calculated here, wasn't checked against measurement.", "Where Pt has a partly filled d or f shell, its levels are less sure, since its starting structures and spins come from semilocal functionals, and a hybrid too can misplace such a shell.", "HSE06 often makes so wide a gap too narrow, by a few tenths of an eV or, in the widest, by over 2 eV, so levels may lie further from one edge or both than is given, and one just inside the true gap may be missed."], "on DD-RSH-CAM": ["Our DFT code then relaxed the perfect cell and seven of the defect's structures in DD-RSH-CAM, on the same lattice. The perfect cell's atoms hardly moved. The valence-band top and the gap of 6.40 eV are DD-RSH-CAM's by our DFT code for the crystal's own cell, whose atoms were relaxed likewise, but on a k-mesh and with its symmetry kept. That hardly changed the gap. DD-RSH-CAM's share of exact exchange falls from 100% at short range to 24% at long range, which is the inverse of the crystal's electronic permittivity, and is half way between at 0.3 Å.", "At each structure's end our DFT code searched for a lower electronic state, with the net spin free. The atoms were held in that search, so it can miss a state that is lower only once they have moved. For the states that count it found none more than 0.03 eV lower.", "With r²SCAN, VASP also relaxed the states that are stable or nearly so in a larger supercell, of 156 atoms whose images lie 12.3 Å apart, and corrected them likewise. That changed their energies by −0.18 eV at +3, −0.02 eV at +2, −0.05 eV at +1, 0.00 eV at 0, +0.02 eV at −1, +0.03 eV at −2 and +0.06 eV at −3. DD-RSH-CAM wasn't run in that cell, and its energies at those charges are given the same changes. A still larger cell might move a level by up to as much again, either way. Any other charge takes the change of the nearest one that was repeated.", "As the Fermi level rises through the gap, the defect's charge goes from +3 to +2, then +1, then 0, then −1, then −2, then −3. (+3/+2) lies 0.37 eV above the valence-band top and 6.03 eV below the conduction-band bottom. (+2/+1) lies 1.03 eV above the valence-band top and 5.37 eV below the conduction-band bottom. (+1/0) lies 2.00 eV above the valence-band top and 4.39 eV below the conduction-band bottom. (0/−1) lies 3.39 eV above the valence-band top and 3.01 eV below the conduction-band bottom. (−1/−2) lies 4.25 eV above the valence-band top and 2.14 eV below the conduction-band bottom. (−2/−3) lies 5.02 eV above the valence-band top and 1.38 eV below the conduction-band bottom.", "Counting from the valence-band top, the study from r²SCAN's energies, in HSE06's gap of 5.6 eV, has (+3/+2) at 0.15 eV; (+2/+1) at 0.85 eV; (+1/0) at 1.81 eV; (0/−1) at 3.02 eV; (−1/−2) at 3.72 eV; (−2/−3) at 4.35 eV. That puts (+3/+2) 5.45 eV, (+2/+1) 4.75 eV, (+1/0) 3.79 eV, (0/−1) 2.58 eV, (−1/−2) 1.88 eV and (−2/−3) 1.24 eV below HSE06's conduction-band bottom.", "At a charge of +1, with two unpaired electrons and 46% of the atoms' spin on one Pt, it has 4 N at 2.00 to 2.05 Å, where Al had 4 N at 1.89 Å. At a charge of +2, with one unpaired electron and 64% of the atoms' spin on one Pt and one N, it has 4 N at 1.96 to 2.01 Å, where Al had 4 N at 1.89 Å. At a charge of 0, with three unpaired electrons and 52% of the atoms' spin on one Pt, it has 4 N at 2.08 Å, where Al had 4 N at 1.89 Å. At a charge of +3, it has 4 N at 1.90 to 1.97 Å, where Al had 4 N at 1.89 Å. At a charge of −1, with two unpaired electrons and 60% of the atoms' spin on one Pt, it has 4 N at 2.12 to 2.18 Å, where Al had 4 N at 1.89 Å.", "The defect's own relaxation in DD-RSH-CAM gained 0.06 eV at +3, 0.04 eV at +2, 0.02 eV at +1, 0.02 eV at 0, 0.05 eV at −1, 0.04 eV at −2 and 0.02 eV at −3.", "At a charge of −1 the defect can capture a hole from the valence-band top, which frees 3.39 eV. The atoms then move, by 2.0 amu^½ Å in mass-weighted distance, and give 0.60 eV to phonons, so the emission peaks at 2.78 eV. Of that relaxation, 0.24 eV is the correction for the cell's size, mostly for the ions' polarisation beyond it. The motion and its forces are only those within the cell. By the forces that set off that motion, the phonons' mean energy is 78 meV, and so the Huang–Rhys factor is 7.8. That makes the band 0.51 eV wide at half its height in the cold, and 0.54 eV at 300 K. The two states' parabolas cross 3.2 eV up, which is the classical barrier to capture without light. Any error in DD-RSH-CAM's gap passes into these energies. Stiff modes rule the phonons' mean energy, so the Huang–Rhys factor is a lower bound. This isn't the light of a transition within Pt's own d or f shells, which wasn't calculated. This hybrid's light, as it's calculated here, wasn't checked against measurement.", "Where Pt has a partly filled d or f shell, its levels are less sure, since its starting structures and spins come from semilocal functionals, and a hybrid too can misplace such a shell."]}, "run_times": ["HSE06 single point, with a search for lower states, in our DFT code (64 atoms): 76 s on 8 vCPUs (AMD EPYC).", "HSE06 relaxation, with a search for lower states, in our DFT code, 8 runs (64 atoms): 37 to 744 s each on 8 vCPUs (AMD EPYC, Intel Xeon).", "HSE06 band edges of the host in our DFT code, 2 runs (4 atoms): 5 to 7 s each on 16 vCPUs (AMD EPYC, Intel Xeon).", "HSE06 relaxation of the host's own cell in our DFT code (4 atoms): 16 s on 8 vCPUs (Intel Xeon).", "DD-RSH-CAM single point, with a search for lower states, in our DFT code (64 atoms): 127 s on 8 vCPUs (AMD EPYC).", "DD-RSH-CAM relaxation, with a search for lower states, in our DFT code, 8 runs (64 atoms): 60 to 2,256 s each on 8 vCPUs (AMD EPYC, Intel Xeon).", "DD-RSH-CAM band edges of the host in our DFT code (4 atoms): 6 s on 16 vCPUs (AMD EPYC).", "DD-RSH-CAM relaxation of the host's own cell in our DFT code (4 atoms): 20 s on 8 vCPUs (Intel Xeon).", "HSE06 single point, with a search for lower states, in our DFT code (64 atoms): 11 s on one H200.", "DD-RSH-CAM single point, with a search for lower states, in our DFT code (64 atoms): 19 s on one H200.", "HSE06 single point of a reference in our DFT code, 2 runs (1 atoms): 12 to 16 s each on 8 vCPUs (AMD EPYC).", "r²SCAN single point, with a search for lower states, in our DFT code, 8 runs (64 atoms): 19 to 94 s each on 8 vCPUs (AMD EPYC, Intel Xeon).", "r²SCAN single point of a reference in our DFT code, 2 runs (1 atoms): 3 s each on 8 vCPUs (AMD EPYC).", "G₀W₀ of the host in our DFT code (4 atoms): 4 s on 16 vCPUs (AMD EPYC).", "G₀W₀ of a doped supercell in our DFT code, 2 runs (64 atoms): 18 to 45 s each on 16 vCPUs (AMD EPYC)."]}